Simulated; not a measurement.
{"material": "amorphous SiO₂/largely crystalline HfO₂ with an oxide layer of 75% In and 25% V", "family": "dipole layers between amorphous silica and largely crystalline hafnia", "design": {"dopant": "In", "codopant": "V", "share": 25}, "added_cations_1e14_per_cm2": {"In": 5.44, "V": 1.81}, "method": "Learned potentials made this structure. NEP89 quenched the two films, and PET-MAD relaxed them, and then, with every mass set to 25 u, melted the middle of the stack at 5000 K, held it at 3200 K for 4.5 ps, cooled it to 1400 K in 9 ps and then to 100 K, and relaxed it. r²SCAN at 500 eV (PAW, Γ point, dipole correction) then relaxed it for up to 12 steps, towards 0.12 eV/Å. Atoms tagged 0 stayed where the potentials put them, and those tagged 2 moved as one body. The undoped stacks' and crystalline oxides' values were calculated beforehand in the DFT code, with the same PAW files. A threshold shift is the vacuum step of a blank, which is the same stack with a layer of HfO₂, less this stack's.", "check_against_measurements": "This method missed its check: for six elements, differences between mean shifts were 0.32 V off, where 0.25 was allowed and predicting no change gives 0.44. That supports a large change's direction, and not its size. The other quantities are unchecked. No measured shift was compared for In. No measured shift was compared for V.", "limits": "There is no silicon channel, gate metal or fixed charge, and the layer was put at the interface by hand. The potentials have no explicit long-range electrostatics. PET-MAD's energies favour large dipoles more than r²SCAN's do, so it probably exaggerates differences between layers. The slab's free faces can set its gap. The melt's height is fixed by an assumed volume for each oxide, which the added thickness mostly repeats.", "note": "This is one small glass. Its step scatters from glass to glass by 0.6 to 1.2 V, depending on the layer, so only the mean of many is a prediction. A state's shares are as the DFT code divides it among the atoms, and another division would give other shares.", "zero_of_the_shifts": "The blank only adds HfO₂ to HfO₂, which should shift nothing, yet its vacuum step lies 0.26 ± 0.05 V from that of the stack with no layer, for an unknown cause. So the zero of these shifts is unsure by about that much, and those from the blank were mostly more negative than the measured ones. This layer's mean shift is negative from the blank and positive from the stack with no layer, so the calculation doesn't show which way it moves a threshold.", "threshold_shift_of_all_cells_V": {"mean": -0.093, "standard_error": 0.066, "cells": 123, "mean_from_the_stack_with_no_layer": 0.174}, "r2SCAN": {"vacuum_step_hafnia_less_silica_eV": 0.487, "slab_gap_eV": 1.403, "highest_filled_state_shares": {"Si": 0.0, "O": 0.94, "Hf": 0.06, "V": 0.0, "In": 0.0}, "lowest_empty_state_shares": {"Si": 0.0, "O": 0.28, "Hf": 0.01, "V": 0.65, "In": 0.05}, "threshold_shift_V": -1.647, "largest_force_left_eV_per_angstrom": 0.095, "dopants": {"In": {"effective_coordination_number": 4.69, "oxygen_bond_angstrom": 2.11, "share_of_its_oxygens_on_Si": 0.19, "share_of_its_oxygens_on_Hf": 0.73}, "V": {"effective_coordination_number": 3.93, "oxygen_bond_angstrom": 1.721, "share_of_its_oxygens_on_Si": 0.12, "share_of_its_oxygens_on_Hf": 0.62}}, "Si_O_Si_bridges": 46, "oxygens_on_one_Si": 4, "O_O_bonds": 0}, "structure_from_the_learned_potentials": {"cell_angstrom": [10.5, 10.5, 30.0], "elements": "Si Si O O Si O Si O Si Si O O O O O O Si O O Si O O Si O O O O O Si O O O O Si O O Si Si O O Si O Si Si O O Si Si O O O O O O Si O O O O O O O Si O O Si O Si Si O O Si O O O O O O Hf O Hf O O O Hf O O O O O O O Hf O O Hf O O O Hf O Hf Hf Hf Hf O Hf O Hf Hf O Hf O O O O O Hf O O Hf Hf O O Hf Hf O O O O O O O O O Hf Hf O O O Hf O Hf Hf O O O O V O In O O In In O O O In O O O O V In In", "tags": "0101000011100001110111100100111111100110000111000101011000111001111011102221111221112111112212221111212212212112212121122121211112111222112111121111111111111111111111", "positions_angstrom": [[4.026, 0.804, 6.359], [7.854, 3.563, 12.265], [7.85, 9.579, 5.513], [8.316, 1.503, 17.771], [6.425, 9.243, 6.27], [7.815, 1.216, 8.726], [9.622, 6.257, 6.188], [5.628, 2.714, 9.006], [4.982, 7.638, 11.028], [2.688, 2.83, 10.875], [2.405, 5.958, 12.038], [0.784, 2.546, 5.668], [5.471, 4.987, 5.719], [0.204, 5.222, 5.487], [9.85, 6.064, 7.806], [6.106, 7.604, 9.881], [6.752, 1.888, 9.803], [1.747, 10.004, 9.831], [6.724, 6.075, 7.78], [6.79, 6.253, 9.35], [10.27, 4.276, 9.79], [3.625, 4.017, 10.35], [0.011, 4.12, 11.382], [9.876, 7.841, 5.841], [8.093, 5.905, 5.678], [5.269, 8.995, 11.817], [2.8, 4.302, 5.607], [1.184, 4.244, 7.68], [8.668, 6.297, 11.595], [6.051, 0.692, 10.645], [1.45, 6.298, 9.47], [2.274, 1.952, 9.58], [7.164, 2.934, 13.566], [4.8, 4.068, 9.26], [5.869, 5.068, 9.904], [3.598, 0.368, 7.892], [8.024, 10.09, 8.636], [2.203, 6.903, 10.765], [5.029, 6.415, 12.083], [4.524, 2.376, 6.203], [1.084, 0.961, 5.971], [5.212, 10.276, 5.886], [9.383, 9.387, 6.082], [8.801, 9.39, 11.617], [7.365, 2.934, 10.861], [3.517, 2.036, 11.992], [1.238, 4.073, 6.068], [2.177, 0.593, 8.681], [4.113, 4.438, 7.86], [2.374, 9.937, 16.52], [6.049, 7.687, 5.872], [3.549, 7.633, 10.269], [2.629, 0.649, 5.49], [8.342, 9.436, 10.072], [6.088, 10.357, 12.032], [6.734, 9.429, 7.872], [9.28, 9.691, 7.688], [1.032, 0.646, 7.559], [8.267, 6.25, 10.03], [1.418, 3.44, 11.647], [1.263, 8.081, 11.5], [10.432, 10.447, 5.389], [4.257, 4.004, 6.302], [7.65, 10.168, 12.467], [9.446, 3.254, 12.204], [1.325, 9.719, 11.374], [10.273, 10.078, 11.755], [0.467, 5.274, 8.7], [3.528, 0.843, 13.072], [8.775, 7.822, 12.133], [2.416, 10.281, 12.445], [6.55, 6.152, 6.185], [5.416, 9.766, 23.799], [7.882, 8.347, 22.456], [2.866, 9.89, 23.912], [9.262, 6.689, 19.757], [10.38, 1.41, 14.567], [0.203, 1.135, 21.986], [2.493, 10.199, 18.638], [10.389, 9.917, 23.955], [9.718, 1.343, 23.602], [3.007, 6.315, 16.533], [0.1, 8.217, 21.881], [0.571, 8.043, 15.008], [9.485, 4.68, 23.469], [6.628, 10.12, 20.167], [3.307, 1.097, 14.628], [8.626, 4.405, 18.77], [5.641, 2.697, 16.331], [0.113, 4.859, 21.855], [2.977, 6.547, 23.84], [7.906, 4.495, 22.285], [5.234, 1.077, 19.802], [0.481, 3.006, 23.749], [8.35, 6.373, 23.93], [6.637, 9.951, 22.229], [6.093, 2.911, 19.546], [4.976, 9.225, 15.613], [5.353, 4.821, 21.825], [1.947, 4.75, 15.842], [5.445, 1.291, 21.993], [5.221, 8.304, 19.62], [4.121, 8.229, 23.35], [1.811, 3.002, 22.223], [7.724, 10.089, 17.844], [2.634, 8.256, 21.936], [1.522, 9.953, 22.306], [3.616, 8.39, 18.118], [4.173, 1.043, 23.603], [10.425, 8.317, 19.785], [5.58, 6.039, 14.637], [9.543, 8.022, 23.507], [0.29, 6.432, 23.811], [4.045, 9.917, 20.045], [2.711, 4.794, 21.995], [1.141, 1.149, 17.956], [5.698, 1.733, 24.611], [2.082, 2.904, 18.449], [5.708, 0.39, 17.842], [8.568, 2.952, 24.311], [6.847, 6.321, 22.412], [7.766, 6.416, 18.467], [7.956, 0.863, 22.881], [6.706, 8.181, 18.157], [4.24, 4.93, 23.504], [7.338, 3.21, 17.862], [9.016, 9.47, 19.182], [2.34, 2.918, 16.35], [4.204, 6.605, 19.85], [3.397, 3.007, 23.673], [1.334, 9.769, 20.179], [5.394, 8.256, 21.706], [3.429, 4.682, 14.178], [5.469, 6.759, 23.786], [2.651, 1.138, 22.081], [1.604, 6.457, 22.242], [5.295, 0.701, 15.85], [3.568, 4.27, 18.901], [5.929, 4.286, 24.291], [1.116, 4.759, 17.81], [3.378, 8.321, 16.071], [6.273, 5.12, 17.957], [5.254, 4.858, 19.772], [6.758, 2.8, 23.371], [9.235, 9.496, 16.49], [7.708, 5.216, 12.346], [1.19, 3.175, 20.207], [1.295, 6.563, 20.129], [4.188, 6.091, 13.638], [8.101, 3.75, 16.016], [10.393, 4.84, 19.744], [0.567, 5.159, 14.595], [6.694, 6.449, 20.26], [8.586, 1.859, 15.233], [6.293, 4.188, 15.092], [3.189, 7.427, 14.113], [5.167, 0.535, 13.185], [3.486, 1.51, 18.88], [2.611, 6.28, 18.584], [10.203, 5.716, 11.856], [7.175, 0.396, 15.558], [0.766, 8.135, 17.867], [9.04, 6.862, 16.816], [10.152, 8.096, 16.484], [1.401, 1.112, 15.792], [1.042, 6.751, 13.446]]}, "structure_after_r2SCAN": {"cell_angstrom": [10.5, 10.5, 30.0], "elements": "Si Si O O Si O Si O Si Si O O O O O O Si O O Si O O Si O O O O O Si O O O O Si O O Si Si O O Si O Si Si O O Si Si O O O O O O Si O O O O O O O Si O O Si O Si Si O O Si O O O O O O Hf O Hf O O O Hf O O O O O O O Hf O O Hf O O O Hf O Hf Hf Hf Hf O Hf O Hf Hf O Hf O O O O O Hf O O Hf Hf O O Hf Hf O O O O O O O O O Hf Hf O O O Hf O Hf Hf O O O O V O In O O In In O O O In O O O O V In In", "tags": "0101000011100001110111100100111111100110000111000101011000111001111011102221111221112111112212221111212212212112212121122121211112111222112111121111111111111111111111", "positions_angstrom": [[4.026, 0.804, 6.359], [7.813, 3.57, 12.274], [7.85, 9.579, 5.513], [8.2, 1.434, 17.769], [6.425, 9.243, 6.27], [7.815, 1.216, 8.726], [9.622, 6.257, 6.188], [5.628, 2.714, 9.006], [4.958, 7.621, 11.038], [2.659, 2.835, 10.866], [2.352, 5.945, 12.02], [0.784, 2.546, 5.668], [5.471, 4.987, 5.719], [0.204, 5.222, 5.487], [9.85, 6.064, 7.806], [6.075, 7.594, 9.878], [6.74, 1.873, 9.807], [1.737, 9.998, 9.81], [6.724, 6.075, 7.78], [6.775, 6.254, 9.353], [10.262, 4.28, 9.782], [3.606, 4.014, 10.338], [-0.023, 4.124, 11.383], [9.876, 7.841, 5.841], [8.093, 5.905, 5.678], [5.274, 8.967, 11.834], [2.8, 4.302, 5.607], [1.184, 4.244, 7.68], [8.642, 6.304, 11.589], [6.024, 0.657, 10.609], [1.452, 6.305, 9.445], [2.262, 1.957, 9.562], [7.085, 2.968, 13.56], [4.792, 4.06, 9.265], [5.859, 5.064, 9.9], [3.598, 0.368, 7.892], [8.024, 10.09, 8.636], [2.179, 6.903, 10.762], [4.99, 6.389, 12.079], [4.524, 2.376, 6.203], [1.084, 0.961, 5.971], [5.212, 10.276, 5.886], [9.383, 9.387, 6.082], [8.778, 9.397, 11.614], [7.342, 2.904, 10.876], [3.482, 2.036, 11.976], [1.238, 4.073, 6.068], [2.177, 0.593, 8.681], [4.113, 4.438, 7.86], [2.299, 9.917, 16.477], [6.049, 7.687, 5.872], [3.527, 7.64, 10.279], [2.629, 0.649, 5.49], [8.329, 9.426, 10.063], [6.062, 10.348, 12.017], [6.734, 9.429, 7.872], [9.28, 9.691, 7.688], [1.032, 0.646, 7.559], [8.253, 6.259, 10.019], [1.38, 3.429, 11.63], [1.224, 8.079, 11.465], [10.432, 10.447, 5.389], [4.257, 4.004, 6.302], [7.628, 10.188, 12.448], [9.407, 3.265, 12.199], [1.299, 9.709, 11.35], [10.251, 10.084, 11.729], [0.467, 5.274, 8.7], [3.496, 0.835, 13.045], [8.74, 7.831, 12.121], [2.397, 10.267, 12.408], [6.55, 6.152, 6.185], [5.259, 9.712, 23.778], [7.725, 8.293, 22.436], [2.709, 9.836, 23.891], [9.137, 6.631, 19.687], [10.271, 1.389, 14.541], [0.043, 1.089, 21.963], [2.354, 10.156, 18.62], [10.232, 9.864, 23.934], [9.561, 1.289, 23.581], [2.89, 6.279, 16.492], [-0.064, 8.152, 21.85], [0.431, 8.022, 14.967], [9.328, 4.627, 23.448], [6.479, 10.068, 20.133], [3.244, 1.078, 14.594], [8.482, 4.344, 18.773], [5.525, 2.678, 16.317], [-0.042, 4.807, 21.827], [2.82, 6.493, 23.819], [7.749, 4.441, 22.264], [5.081, 1.029, 19.801], [0.324, 2.952, 23.728], [8.194, 6.319, 23.909], [6.48, 9.897, 22.208], [5.945, 2.861, 19.529], [4.879, 9.198, 15.584], [5.2, 4.768, 21.79], [1.864, 4.696, 15.815], [5.288, 1.237, 21.972], [5.078, 8.258, 19.603], [3.964, 8.176, 23.33], [1.654, 2.948, 22.202], [7.578, 10.027, 17.847], [2.476, 8.202, 21.915], [1.365, 9.899, 22.285], [3.49, 8.357, 18.096], [4.016, 0.989, 23.582], [10.3, 8.26, 19.76], [5.527, 6.042, 14.648], [9.386, 7.968, 23.486], [0.134, 6.379, 23.79], [3.904, 9.869, 20.024], [2.554, 4.741, 21.975], [1.013, 1.095, 17.913], [5.541, 1.68, 24.59], [1.946, 2.853, 18.422], [5.571, 0.366, 17.83], [8.411, 2.899, 24.29], [6.69, 6.268, 22.392], [7.628, 6.376, 18.433], [7.799, 0.809, 22.86], [6.56, 8.133, 18.129], [4.083, 4.876, 23.484], [7.214, 3.133, 17.882], [8.872, 9.389, 19.163], [2.238, 2.86, 16.313], [4.074, 6.551, 19.796], [3.24, 2.953, 23.653], [1.191, 9.717, 20.15], [5.238, 8.202, 21.681], [3.39, 4.665, 14.154], [5.312, 6.705, 23.766], [2.494, 1.084, 22.061], [1.447, 6.403, 22.221], [5.162, 0.684, 15.854], [3.439, 4.226, 18.858], [5.772, 4.232, 24.27], [0.991, 4.706, 17.757], [3.298, 8.293, 16.064], [6.157, 5.059, 17.906], [5.126, 4.809, 19.741], [6.601, 2.746, 23.35], [9.081, 9.469, 16.458], [7.678, 5.225, 12.323], [1.054, 3.122, 20.171], [1.157, 6.51, 20.094], [4.145, 6.079, 13.642], [8.019, 3.683, 16.044], [10.258, 4.784, 19.724], [0.526, 5.086, 14.519], [6.559, 6.395, 20.222], [8.483, 1.783, 15.27], [6.232, 4.183, 15.13], [3.132, 7.417, 14.085], [5.13, 0.54, 13.144], [3.339, 1.472, 18.884], [2.471, 6.225, 18.55], [10.172, 5.721, 11.837], [7.029, 0.368, 15.518], [0.624, 8.122, 17.814], [8.91, 6.823, 16.77], [10.004, 8.069, 16.444], [1.303, 1.064, 15.748], [1.005, 6.732, 13.451]]}, "run_times": ["melt and quench of 2 cells with the learned potential PET-MAD, 64 runs (166 atoms): 2,128 to 5,548 s each on 4 vCPUs (AMD EPYC, Intel Xeon).", "r²SCAN relaxation, 127 runs (166 atoms): 118 to 1,987 s each on 16 vCPUs (AMD EPYC, Intel Xeon).", "HSE06 single point, 4 runs (166 atoms): 522 to 996 s each on 16 vCPUs (AMD EPYC, Intel Xeon)."]}